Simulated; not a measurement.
{"molecule": "Si(iPr)4", "what": "The cross section and rate for the ionisation of tetraisopropylsilane by electrons, with its polarisability, in the gas", "formula": "C12H28Si", "ligands": {"iPr": "isopropyl"}, "about": "Each species is calculated as one molecule in vacuum, in its lowest form found. Molecules are chosen to fill series, and some have never been made.", "series": ["The ions of SiX4, in the gas", "The ions of SiH₄₋ₙ(iPr)ₙ, in the gas", "The ions of SiMe₄₋ₙ(iPr)ₙ, in the gas", "The ions of Si(iPr)₄₋ₙFₙ, in the gas", "The ions of Si(iPr)₄₋ₙClₙ, in the gas"], "method": {"structure": "The lowest form found of the neutral, a singlet, from starts that the learned potential OrbMol-v2 proposed. It was relaxed in ωB97X-D3(BJ), in PySCF.", "cross_section": "The binary-encounter-Bethe (BEB) model of Kim and Rudd (Phys. Rev. A 50, 3954), a formula with no fitted constant, on the binding and kinetic energies of Hartree–Fock orbitals from PySCF 2.15.1. Those are in def2-TZVP. The level with the largest share (98%) of the orbital that ωB97X-D3(BJ)'s ion lacks is moved to ωB97M-V's vertical ionisation energy, as is any that lies above that, and the others keep Hartree–Fock's energies, which are often too deep. The rates depend strongly on those levels, so they're rougher than the peak. It's the total over all the ions that a collision gives, but leaves out excitation followed by autoionisation. Orbitals of like energies are listed together. Atoms beyond Ne have that basis uncontracted, and SBKJC core potentials, after Huo and Kim (Chem. Phys. Lett. 319, 576). Ionisation from those cores is left out.", "on_G₀W₀'s_levels": "The same sum, on ωB97X-D3(BJ)'s orbitals in that basis, with their binding energies from PySCF's G₀W₀ (density-fitted, by analytic continuation), and with no level moved. Each estimates a band of the photoelectron spectrum, without spin–orbit coupling, though beyond about 20 eV a real band often breaks up into satellites. Levels that DFT puts deeper than 40 eV only keep DFT's energies, and are marked so. A level's make-up is Löwdin's, in the free atoms' orbitals.", "dipole_and_polarisability": "ωB97M-V without its VV10 term, in PySCF, with all electrons in x2c-TZVPPall and diffuse functions. The polarisability is the electronic part alone, from the dipole in small static fields."}, "checks_against_measurements": ["On 13 measured peak cross sections of main-group molecules (etchants, CO2 and halides of Si, Ga, Ge and Sn), BEB on Hartree–Fock's levels is off by a mean of 1.54 Å² (20.6%), and it misses the limits that were set beforehand (20% in values, 50% in their differences, and 85% of those with the right sign). Its mean signed error is -9.8%, and its largest is 3.71 Å². Its differences between related molecules are 38% off, and 10 of the 11 that are clearly not zero have the right sign. On those 13, BEB on G₀W₀'s levels is off by 22.7%, and misses the limits too. On 7 more (alcohols, oxides of nitrogen and C2H2), which are too few to judge, the two are off by 12.5% and 20.6%, or 16.1% and 19.5% with a rough value for SiMe4.", "The rates, and the cross sections away from the peak, aren't checked.", "On 240 measured photoelectron bands up to 20 eV, of 50 small closed-shell molecules with no metal (matched in order), G₀W₀ is off by a mean of 0.24 eV (1.6%) and at most 1.0 eV, which passes the limit of 3% that was set beforehand. On 58 measured first bands of closed shells, many with heavy atoms, G₀W₀ is off by a mean of 0.15 eV (1.3%) and at most 0.5 eV, which passes the limit of 3% that was set beforehand. Radicals' aren't checked.", "On 16 measured polarisabilities (of hydrides, halides, three metallocenes and OsO4), ωB97M-V is off by a mean of 0.31 Å³ (3.6%), which passes the limit of 6% that was set beforehand, as do its trends. It had no case like this one, so this counts as unchecked."], "vertical_ionisation_energy_eV": {"ωB97M-V": 9.12, "PBE0-D3(BJ)": 8.7, "r²SCAN-D4": 8.39, "B2GP-PLYP-D3(BJ)": 9.0}, "Hartree–Fock_orbitals_[binding_eV,kinetic_eV,electrons]": [[10.3, 31.6, 6, "moved to the ionisation energy"], [12.7, 31.6, 8], [12.9, 32.9, 6], [13.3, 28.3, 2], [14.0, 27.2, 6], [14.6, 27.2, 6], [14.9, 27.6, 4], [15.2, 26.9, 2], [15.8, 25.2, 6], [16.4, 25.2, 4], [16.8, 24.6, 2], [17.1, 22.0, 2], [17.8, 21.9, 2], [21.3, 33.2, 6], [22.4, 28.1, 2], [25.1, 34.6, 8], [28.3, 34.5, 6], [29.0, 31.1, 2], [305.1, 435.9, 24]], "BEB_cross_section_Å²": {"10 eV": 0.44, "12 eV": 1.46, "15 eV": 4.3, "20 eV": 12.3, "30 eV": 24.3, "50 eV": 34.2, "70 eV": 36.1, "100 eV": 35.0, "200 eV": 27.4, "500 eV": 15.9, "1000 eV": 9.6}, "its_peak": {"eV": 73, "Å²": 36.1}, "BEB_rate_coefficient_for_Maxwellian_electrons_m³_per_s": {"kT = 2 eV": {"value": 8.6e-16, "with_the_methods'_highest_and_lowest_ionisation_energies": [8.6e-16, 1.3e-15]}, "kT = 3 eV": {"value": 6.7e-15, "with_the_methods'_highest_and_lowest_ionisation_energies": [6.7e-15, 8.4e-15]}, "kT = 5 eV": {"value": 4.5e-14, "with_the_methods'_highest_and_lowest_ionisation_energies": [4.5e-14, 5e-14]}, "kT = 10 eV": {"value": 2.4e-13, "with_the_methods'_highest_and_lowest_ionisation_energies": [2.4e-13, 2.6e-13]}}, "on_G₀W₀'s_levels": {"G₀W₀_levels_[binding_eV,kinetic_eV,electrons,make-up]": [[9.5, 32.2, 6, "61% C 2p, 20% H 1s"], [11.8, 32.5, 10, "65% C 2p, 31% H 1s"], [12.1, 33.0, 4, "72% C 2p, 26% H 1s"], [12.4, 28.8, 2, "56% C 2p, 42% H 1s"], [13.1, 27.8, 6, "57% C 2p, 36% H 1s"], [13.5, 30.0, 2, "70% C 2p, 28% H 1s"], [13.8, 27.6, 8, "64% C 2p, 33% H 1s"], [14.1, 27.5, 2, "69% C 2p, 27% H 1s"], [14.6, 25.7, 6, "67% C 2p, 27% H 1s"], [15.2, 25.7, 4, "68% C 2p, 26% H 1s"], [15.6, 25.2, 2, "68% C 2p, 26% H 1s"], [15.8, 22.3, 2, "66% C 2p, 22% H 1s"], [16.3, 22.5, 2, "67% C 2p, 20% H 1s"], [18.9, 33.9, 6, "33% C 2s, 32% H 1s"], [19.8, 28.1, 2, "33% C 2p, 29% C 2s"], [22.1, 35.5, 8, "48% C 2s, 34% H 1s"], [24.4, 35.3, 6, "62% C 2s, 23% H 1s"], [24.9, 31.3, 2, "61% C 2s, 23% H 1s"], [279.2, 435.5, 24, "99% C 1s", "DFT's"]], "BEB_cross_section_Å²": {"10 eV": 0.197, "12 eV": 1.17, "15 eV": 5.37, "20 eV": 14.8, "30 eV": 28.2, "50 eV": 38.4, "70 eV": 40.2, "100 eV": 38.6, "200 eV": 30.0, "500 eV": 17.3, "1000 eV": 10.4}, "its_peak": {"eV": 70, "Å²": 40.2}, "BEB_rate_coefficient_for_Maxwellian_electrons_m³_per_s": {"kT = 2 eV": 8.7e-16, "kT = 3 eV": 7.6e-15, "kT = 5 eV": 5.2e-14, "kT = 10 eV": 2.8e-13}, "agreement": "Its first level, at 9.53 eV, is 5% above ωB97M-V's vertical ionisation energy without its spin–orbit shift. Its peak is 11% above that on Hartree–Fock's levels, and its rate at kT = 3 eV is 13% above theirs."}, "in_ωB97M-V": {"dipole_moment_D": 0.0, "mean_polarisability_Å³": 25.6}, "atoms_in_ωB97X-D3(BJ)_Å": "Si 0.000 0.000 0.000; C 2.462 1.541 0.125; C 1.756 0.288 0.661; C 1.816 0.240 2.195; H 1.938 2.465 0.414; H 2.537 1.534 -0.974; H 3.490 1.611 0.523; H 2.323 -0.583 0.284; H 1.312 -0.650 2.605; H 2.860 0.225 2.554; H 1.334 1.126 2.639; C 0.607 -2.833 0.234; C -0.485 -1.778 0.458; C -1.806 -2.208 -0.195; H 0.261 -3.829 0.564; H 1.525 -2.604 0.795; H 0.882 -2.922 -0.829; H -0.660 -1.728 1.548; H -1.683 -2.352 -1.281; H -2.164 -3.165 0.220; H -2.606 -1.464 -0.050; C -1.329 0.482 -2.541; C 0.043 0.341 -1.867; C 0.924 -0.664 -2.622; H -1.215 0.722 -3.612; H -1.917 -0.447 -2.476; H -1.931 1.286 -2.088; H 0.536 1.328 -1.941; H 1.915 -0.785 -2.156; H 0.451 -1.659 -2.654; H 1.084 -0.349 -3.668; C -1.739 0.811 2.184; C -1.315 1.148 0.748; C -0.934 2.630 0.622; H -2.534 1.496 2.527; H -2.132 -0.214 2.269; H -0.902 0.904 2.893; H -2.200 0.982 0.107; H -1.780 3.284 0.892; H -0.622 2.896 -0.401; H -0.100 2.883 1.297", "run_times": ["ωB97X-D3(BJ) relaxations of a neutral species, with its vibrations, and its single points in four functionals and with spin–orbit coupling, and its ions at that structure, its Hartree–Fock orbitals and its dipole in small fields, in PySCF (41 atoms): 3,102 s on 16 vCPUs (AMD EPYC).", "ωB97X-D3(BJ) single points of a neutral and its cation, with the neutral's Hartree–Fock orbitals and G0W0 levels, in PySCF (41 atoms): 633 s on 32 vCPUs (Intel Xeon)."]}